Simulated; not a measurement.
{"formula": "NaUSiO5", "space_group": "C2/c", "property": "band gap", "method": {"name": "HSE06, without phonons or spin–orbit coupling", "program": "dft", "known_error": "We have no test on such magnets, and in our tests on four magnetic dioxides of actinides HSE06 missed the measured gap by 0.3 eV on average."}, "notes": ["Spin–orbit coupling, which is left out, splits a partly filled f shell, and may change this gap markedly.", "Coordinates of k are in the reciprocal axes of the conventional cell.", "The remaining notes are on the crystal's structure and ground state.", "The ground state's moments on uranium are the spins alone, without the orbital moments that spin–orbit coupling brings. The real moments on uranium, and their order, may be quite different, or they may vanish.", "r²SCAN+U can choose the wrong magnetic order, or give one to a crystal that really has none."], "structure": {"cell": {"a": 7.063, "b": 9.021, "c": 7.793, "beta": 114.61}, "sites": [["Na", "4e", 0, 0.3386, 0.25], ["U", "4a", 0, 0, 0], ["Si", "4e", 0, 0.678, 0.25], ["O", "4e", 0, 0.0857, 0.25], ["O", "8f", 0.0968, 0.2165, 0.635], ["O", "8f", 0.1768, 0.4326, 0.8965]], "relaxed_in": "r²SCAN+U (U = 1 eV on uranium)", "starting_structure": "a calculated one from the Alexandria database"}, "values": {"band_gap_eV": 3.97, "gap_type": "direct", "valence_top_at": "Γ", "conduction_bottom_at": "Γ", "least_direct_gap_eV": 3.97, "band_gap_with_spin_orbit_eV": null, "sizes_of_the_largest_moments_within_atomic_spheres_μB": {"U": 0.87}}, "ground_state": {"method": "r²SCAN+U", "program": "dft", "energy_above_hull_meV_per_atom": 0, "band_gap_eV": 2.63, "band_gap_with_spin_orbit_eV": 2.27, "magnetic_order": "antiferromagnetic"}, "notes_on_the_results": {"notes": ["The valence bands are as high at the zone-boundary point k = (0, 1, 0.5), to within 0.01 eV.", "HSE06 with spin–orbit coupling isn't set up here for magnets. The change that the coupling makes in r²SCAN+U would leave a gap of 3.61 eV, but what it does to this partly filled shell there needn't hold in HSE06."]}, "run_times": {"this_property": ["HSE06 single point with band energies, 2 runs (16 atoms, 45 k-points, spin-polarised): 4.0 min (bands at 6 k-points) and 4.5 min (bands at 9 k-points) on 16 vCPUs (AMD EPYC).", "PBEsol+U single point, 2 runs (16 atoms, 12 k-points, spin-polarised): 13 to 18 s each on 4 vCPUs (Intel Xeon).", "PBEsol+U search for the lowest filling of the orbitals (16 atoms, 12 k-points, spin-polarised, light settings): 41 s on 4 vCPUs (Intel Xeon).", "Together these used 2.4 vCPU-hours."]}}